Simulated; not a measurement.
{"formula": "CoInSn4", "space_group": "C2/c", "property": "Bader charges", "method": {"name": "r²SCAN, with Bader's analysis of the density", "program": "our DFT code", "known_error": "In our tests on over 100 crystals, our DFT code's and VASP's mean charges of an element differed by 0.01 e in the median, and by about 0.3 e at most, in perchlorates, where our DFT code's match a calculation with all the electrons."}, "notes": ["A Bader charge is not an oxidation state: in a salt it's usually smaller, and in an alloy it also counts how the atoms share the space.", "Our own script averages the atoms' charges, and gives any maximum of the density on a bond between two like atoms of a non-metal or metalloid to those atoms.", "Electrons between the atoms, as in an electride, count as an atom's unless the density has a maximum there.", "The values leave out spin–orbit coupling.", "The remaining notes are on the crystal's structure and ground state.", "r²SCAN puts the magnetic metals Cr, Fe and Co too low in energy beside many of their compounds, so one that has been made can seem unstable, most of all where that element is among its competing phases. r²SCAN puts grey tin, the reference for Sn, about 0.1 eV per atom too far below white tin, the metal (against the real difference in Mehl et al., arXiv:2010.07168). So a metal's formation energy can be about 0.1 eV too high for each Sn atom, as our fit to measured intermetallics also finds, with a wide scatter. That changes its energy above the hull only where elemental Sn is a competing phase.", "r²SCAN can give a metal moments that are too large, or that the real one lacks, and can choose the wrong order."], "caution": "The crystal's structure or ground state is in some doubt; see the notes after the results.", "structure": {"cell": {"a": 9.54, "b": 10.334, "c": 5.79, "beta": 92.28}, "sites": [["Co", "4e", 0, 0.0063, 0.25], ["In", "4e", 0, 0.5499, 0.25], ["Sn", "8f", 0.0973, 0.199, 0.0017], ["Sn", "8f", 0.2181, 0.0957, 0.5209]], "relaxed_in": "r²SCAN", "starting_structure": "a calculated one from the Alexandria database"}, "values": {"mean_charges_e": {"Co": -0.41, "In": 0.17, "Sn": 0.06}, "mean_basin_volumes_Å3": {"Co": 14.0, "In": 25.1, "Sn": 25.9}}, "ground_state": {"method": "r²SCAN", "program": "our DFT code", "energy_above_hull_meV_per_atom": 119, "magnetic_order": "ferromagnetic", "kind_of_order_is_decided_in_this_method": false}, "notes_on_the_results": {"notes": ["The remaining notes are on the crystal's structure and ground state.", "The magnetic order is undecided, since the lowest states are too close to rank with confidence."]}, "run_times": {"this_property": ["Our DFT code, r²SCAN single point with Bader charges (12 atoms, 384 k-points, spin-polarised): 83 s on 16 vCPUs (AMD EPYC)."]}}